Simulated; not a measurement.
{"film": "amorphous In–Ga–Zn oxide (In:Ga:Zn = 1:4:1)", "defect": "one added H", "method": "Plane-wave PAW DFT in VASP 6.6.1, with the potentials In_d, Ga_d_GW, Zn, O and H, at 450 eV, in a periodic amorphous cell of about 72 metal atoms, made self-consistent at the one k-point (¼, ¼, ¼). Each run begins with a rough one in PBEsol, which in a charged cell gives a BRMIX warning, as it starts from neutral atoms. Every run is a single point at a structure that r²SCAN relaxed in our DFT code, in a cell that a learned potential had quenched. A defect's structure is a minimum from a search about one site. It needn't be the lowest there, nor its charge the stable one. The cell has one defect for about 100 O, and a uniform background cancels any charge. Its O are matched to the perfect film's by the least movement, which also names any vacant site, and a distance from the defect is from the nearest of that site and its H. r²SCAN and LAK are meta-GGAs, and HSE06 is a screened hybrid. A quadrupole coupling, as NMR sees it, is C_Q = eQV_zz/h, where V_zz is the largest principal value in size of the electric field gradient at the nucleus, with the atoms at rest and no spin. η is that tensor's asymmetry, from 0 to 1, and near 1 the sign of C_Q means little. Q is 2.85783 for ²H, −25.58 for ¹⁷O, 772 for ¹¹⁵In, 107 for ⁷¹Ga and 122 for ⁶⁷Zn, in mb (Pyykkö, Mol. Phys. 116, 1328, 2018), the last good to 8%. The cores are frozen, so their polarisation is left out. The atoms described are any H, any hydroxyl's O, the nearest metal to any H on metal and, where electrons are trapped, the nearby metal or pair of metals whose spheres gain most s electrons in r²SCAN. Beside an H, those must also match the metals that hold the electrons in our DFT code. If that leaves no O or no metal, the most changed one is added, which is that within 4 Å whose 1s level the defect moves most, up or down. In, Ga and Zn count as bonded to O within 2.65, 2.35 and 2.5 Å, and to H within 2.45, 2.2 and 2.25, and H to O within 1.3.", "film's_making": "The film is modelled by 8 cubic, periodic and stoichiometric cells of 174 atoms, with no surface and no hydrogen of their own. A learned potential cooled each from a melt, at 10 K/ps from 1,900 to 700 K, at no pressure. r²SCAN relaxed the cells to zero pressure, though a cube keeps a shear stress of about 1 GPa, and aged them: it put a vacancy (neutral, and +2) or a proton at each O, or a hydride beside each metal atom, relaxed, undid that and relaxed again, and kept any form that was over 0.04 eV lower with no O–O or metal–metal bond. A wider search can still find lower ones. A sputtered or ALD film isn't made so, and its structure may differ.", "known_errors": "Against PySCF's r²SCAN with all electrons in 11 small molecules, the gradients at In, Ga and Zn were on average 10 to 12% too small with the usual potentials, and 2 to 4% with semicore ones, which free the next s and p shells. With either they were about 4% too small at O, and 3% too large at H. In four cells of amorphous InGaZnO₄, semicore potentials raised In's by 10%, Ga's by 9% and Zn's by 4%. No value here is corrected for that. In five defects' cells with the usual potentials, a cutoff of 600 eV or four k-points moved an element's in r²SCAN by under 1% on average. No larger cell was tried, and no second code has repeated a film.", "lab_check": "Against seven measured couplings of Zn, Ga and O in crystalline oxides and hydroxides, r²SCAN's median miss was 20%, which misses our bar of 15%, LAK's 20% and HSE06's 18%. r²SCAN's were 20 to 26% too small at three Ga, 43% at the one Zn, and up to 17% too large at three O. With semicore potentials, which we tried afterwards, its median miss was 18%. We found none at In or H, or in a film.", "series": "Quadrupole couplings: added H atoms in amorphous In–Ga–Zn oxide (In:Ga:Zn = 1:4:1)", "cell": {"name": "cell 2, site 75", "atoms_with_no_defect": "In12 Ga48 Zn12 O102", "side_Å": 12.82, "film's_density_g/cm³": 5.53}, "charge": "−1", "hydrogen_is": "a hydroxyl", "atoms_within_4_Å_of_the_defect_or_described_below,_by_their_numbers_in_this_cell,_xyz_in_Å": "H 174: 0.00 0.00 0.00; O 97: 0.10 0.10 0.98; O 115: -0.23 -0.35 -1.63; Ga 58: -0.61 1.75 1.76; In 8: -1.52 -1.18 1.90; In 9: 2.66 0.50 -0.57; O 150: -1.48 2.41 0.19; In 6: -1.88 -1.57 -1.48; O 113: -1.25 -2.55 0.36; O 133: -2.88 -0.39 0.28; Zn 62: -0.73 1.34 -2.49; O 163: 0.58 2.49 -1.66; In 11: 1.47 -1.30 -2.49; O 135: 1.14 2.39 2.02; O 75: 1.42 -2.87 -0.99; O 119: -1.31 0.60 3.08; Ga 41: -3.18 1.44 -0.36; O 168: 3.38 0.36 1.43; Ga 57: 2.30 1.06 2.71; Ga 27: -0.15 -3.70 -0.52; O 152: -2.78 1.30 -2.21; Ga 44: -0.46 3.85 -0.94", "about_this_form": ["Its H is bonded as at charge +1, and metals nearby trap the two further electrons. Except in Ga-rich films with no In, such forms nearly always lie over their site's form at +1 in HSE06, even with the Fermi level at the conduction edge.", "The film doesn't go back once this defect is undone, so its changes include a lasting rearrangement."], "nuclei": [{"nucleus": "²H of atom 174", "is": "a hydroxyl's H", "neighbours_(and_how_many_O_each_metal_has)": "nearest O at 0.993 and 1.68 Å; its O has Ga at 1.96 Å (5 O), In at 2.26 Å (6 O)", "C_Q_MHz": {"r²SCAN": 0.205, "LAK": 0.203, "HSE06": 0.206}, "η": {"r²SCAN": 0.04, "LAK": 0.04, "HSE06": 0.04}}, {"nucleus": "¹⁷O of atom 97", "is": "a hydroxyl's O", "neighbours_(and_how_many_O_each_metal_has)": "Ga at 1.96 Å (5 O), In at 2.26 Å (6 O); H at 0.993 Å", "from_the_defect_Å": 0.99, "in_the_perfect_film": "Ga at 1.93 Å (5 O), In at 2.11 Å (6 O), In at 2.27 Å (6 O)", "moved_from_there_Å": 0.22, "in_the_perfect_film_in_r²SCAN": {"C_Q_MHz": 4.7, "η": 0.8}, "C_Q_MHz": {"r²SCAN": -4.57, "LAK": -4.74, "HSE06": -4.63}, "η": {"r²SCAN": 0.29, "LAK": 0.25, "HSE06": 0.32}}, {"nucleus": "¹¹⁵In of atom 9", "is": "a metal with a share of the trapped electrons", "neighbours": "O at 2.10, 2.13 and 2.59 Å; nearest metal In at 2.88 Å", "from_the_defect_Å": 2.77, "in_the_perfect_film": "O at 2.06, 2.11, 2.14, 2.20, 2.28 and 2.62 Å; nearest metal Ga at 3.01 Å", "moved_from_there_Å": 1.02, "s_electrons_gained_in_r²SCAN": 0.28, "in_the_perfect_film_in_r²SCAN": {"C_Q_MHz": -147, "η": 0.37}, "C_Q_MHz": {"r²SCAN": -496, "LAK": -505, "HSE06": -517}, "η": {"r²SCAN": 0.89, "LAK": 0.86, "HSE06": 0.89}}], "other_atoms_within_4_Å": {"columns": "the atom (and its neighbours), its distance from the defect in Å, C_Q in MHz in the perfect film in r²SCAN, the same here in r²SCAN, LAK and HSE06, and η here in r²SCAN", "rows": ["O 115 (In2Zn, was In2Ga) 1.68 4.46 3.15 2.95 3.27 0.26", "Ga 58 (5 O) 2.56 11.5 -8.1 -8.3 -8.6 0.48", "In 8 (6 O) 2.70 -182 -173 -173 -183 0.53", "O 150 (Ga4) 2.84 4.12 4.19 4.06 4.24 0.17", "In 6 (6 O, was 5 O) 2.86 -202 -203 -204 -211 0.59", "O 113 (In2Ga) 2.87 5.28 4.85 4.44 5.08 0.67", "O 133 (In2Ga2) 2.92 -2.53 -3.34 -3.32 -3.31 0.45", "Zn 62 (4 O, was 5 O) 2.92 -15.4 21.3 21.6 21.4 0.22", "O 163 (Ga2Zn, was InGa2Zn) 3.05 2.17 4.22 3.95 4.39 0.25", "In 11 (5 O, was 6 O) 3.17 154 -149 -143 -157 0.65", "O 135 (Ga3, was InGa3) 3.33 4.25 5.72 5.36 5.92 0.25", "O 75 (InGa2) 3.35 4.89 4.80 4.39 5.03 0.36", "O 119 (InGaZn) 3.40 2.51 2.46 2.32 2.62 0.48", "Ga 41 (5 O) 3.51 20.9 -15.1 -15.2 -15.6 0.95", "O 168 (InGaZn) 3.68 5.31 5.39 5.01 5.59 0.68", "Ga 57 (4 O) 3.71 22.8 -17.5 -17.7 -18.2 0.81", "Ga 27 (4 O) 3.74 -15.3 -14.7 -14.7 -15.3 0.96", "O 152 (Ga2Zn2) 3.78 -2.64 -2.39 -2.32 -2.51 0.12", "Ga 44 (5 O) 3.99 -10.5 -20.3 -20.4 -21.2 0.23"]}, "run_times": ["r²SCAN ground state, with core levels and field gradients, in VASP, 2 runs (174 to 175 atoms): 642 to 726 s each on 16 vCPUs (AMD EPYC).", "LAK ground state, with core levels and field gradients, in VASP (175 atoms): 976 s on 16 vCPUs (AMD EPYC).", "HSE06 ground state, with core levels and field gradients, in VASP (175 atoms): 2,049 s on 16 vCPUs (Intel Xeon)."]}